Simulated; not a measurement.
{"formula": "SrCaCuGe3", "space_group": "Fmmm", "property": "orbital make-up of the electronic states", "method": {"name": "r²SCAN, with Löwdin's projections of the states", "program": "our DFT code", "known_error": "In our tests on 61 crystals, our DFT code and VASP agreed within 0.05 eV on a centre and 1 point on a share nine times in ten, but another choice of orbitals often changes a share by 10 to 60% of itself, and typically moves a centre by 0.1 eV, or by 0.3 for an early metal's d and 0.7 for a metal's p."}, "notes": ["Our DFT code projects the states on free atoms' orbitals, made orthogonal by Löwdin's method, and our own script averages over energy, so counts and shares are approximate.", "A shell's centre is the mean energy of the middle 80% of its filled states, over all its element's atoms, and its marks are the means around their 10% and 90% points. Its count includes its share of the bonds, so a formally empty shell has one too.", "Energies are from the Fermi level, and states are counted down to −12 eV, or −17 for Ge 4s and Ge 4p. A shell may have gaps between its marks, so its centre is a mean and needn't be a level. Weight in a distant band can pull a mark far out, and the centre too.", "Densities of states are of both spins, and are converged to about 5%, except beside narrow peaks and in dips. Those at the Fermi level are averaged over about 0.1 eV, so beside a steep edge they take in its tail.", "The rest of the states lies in shells that aren't named, such as most elements' outer s, or in no orbital, as between the atoms. Most metals' empty p shells aren't projected on, so their neighbours' counts and shares take in part of that weight.", "The empty d shells of Sr and Ca are projected on for the shares, and not for the counts.", "The d shells of Sr and Ca are wide enough to take in part of the neighbours' states, so their weight at the Fermi level can be too high."], "structure": {"cell": {"a": 8.367, "b": 9.033, "c": 14.417}, "sites": [["Sr", "8h", 0, 0.245, 0], ["Ca", "8f", 0.25, 0.25, 0.25], ["Cu", "8i", 0, 0, 0.3334], ["Ge", "8i", 0, 0, 0.1726], ["Ge", "16n", 0.2441, 0, 0.4135]], "relaxed_in": "r²SCAN", "starting_structure": "a calculated one from the Open Quantum Materials Database"}, "values": {"filled_shells": {"Cu 3d": {"electrons_per_atom": 9.8, "centre_eV": -3.38, "lower_mark_eV": -4.1, "upper_mark_eV": -2.5}, "Ge 4s": {"electrons_per_atom": 1.5, "centre_eV": -8.85, "lower_mark_eV": -11.0, "upper_mark_eV": -4.2}, "Ge 4p": {"electrons_per_atom": 3.4, "centre_eV": -2.75, "lower_mark_eV": -6.7, "upper_mark_eV": -0.7}}, "states_at_the_fermi_level_per_eV_per_atom": 0.15, "mean_states_per_eV_per_atom_in_ranges_from_the_fermi_level": {"−1.5 to 0 eV": 0.37, "−0.3 to 0 eV": 0.23, "0 to 0.3 eV": 0.14, "0 to 1.5 eV": 0.3}, "shares_at_the_fermi_level_percent": {"Ge 4p": 50, "Ca 3d": 20, "Sr 4d": 17, "Cu 3d": 5, "Ge 4s": 1, "the rest": 7}, "states_at_the_fermi_level_per_eV_per_atom_of_its_element": {"Sr 4d": 0.15, "Ca 3d": 0.17, "Cu 3d": 0.042, "Ge 4s": 0.004, "Ge 4p": 0.15}}, "ground_state": {"method": "r²SCAN", "program": "our DFT code", "energy_above_hull_meV_per_atom": 1, "magnetic_order": "none"}, "notes_on_the_results": {"notes": ["Within 1.5 eV of the Fermi level the density of states, per eV and atom and averaged over about 0.1 eV, is highest (0.54) at −1.00 eV. Within 1.5 eV of the Fermi level it is lowest (0.13) at +0.05 eV."]}, "run_times": {"this_property": ["Our DFT code, r²SCAN single point with density of states, 2 runs (12 atoms, 7×7×7 k-mesh, 12×12×12 k-mesh for the density of states): 48 to 62 s each on 16 vCPUs (AMD EPYC).", "Of these, the runs added for the analysis of the shells (methods run: r²SCAN) used 13 vCPU-minutes.", "Of these, the runs added for the analysis of the Fermi level (methods run: r²SCAN) used 17 vCPU-minutes.", "A calculation may also rest on runs that weren't added for it."]}}